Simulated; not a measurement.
{"material": "amorphous Si₆₇B₃₃ oxynitride with 14% N", "nominal_atomic_percent": {"B": 12.15, "N": 8.84, "O": 54.32, "Si": 24.68}, "how_its_cells_were_made": "The learned potential PET-MAD-S 1.6 cooled 6 melts of about 101 atoms (starting temperature 4100 to 4500 K) at 110 to 120 K/ps, with its pressure corrected to DFT's, to 45% of their starting temperature, and then to 300 K in a few ps. VASP, in r²SCAN+rVV10 without spin, then relaxed each glass's atoms and volume at 0 K. Springs kept the hot anions from pairing. So fast a quench leaves more disorder than a real glass has, and the composition may really crystallise or unmix.", "caution": "Some of these results are doubtful; see the notes after them.", "cell": "Number 2 of 6. One cell's values scatter about the glass's.", "atoms_in_the_cell": {"B": 11, "N": 9, "O": 53, "Si": 25}, "structure": {"method": "A learned potential's quench, last relaxed in r²SCAN+rVV10 by our DFT code.", "cubic_cell_side_angstrom": 11.1, "positions_angstrom": {"B": [[7.0, 3.62, 5.72], [9.7, 3.32, 9.35], [6.13, 2.24, 3.86], [10.8, 9.18, 1.12], [2.62, 6.23, 10.39], [7.3, 2.99, 8.29], [4.37, 9.79, 2.28], [4.88, 5.0, 2.78], [2.38, 5.27, 3.11], [6.96, 3.83, 2.08], [10.22, 1.08, 5.52]], "N": [[1.11, 5.4, 3.04], [7.56, 2.92, 6.87], [5.98, 2.96, 8.88], [1.94, 1.26, 7.49], [2.95, 1.15, 4.93], [3.0, 9.9, 8.09], [0.9, 0.43, 9.47], [10.09, 1.19, 6.97], [3.7, 5.1, 3.28]], "O": [[7.66, 10.1, 0.72], [1.96, 9.79, 5.52], [8.26, 10.33, 9.25], [10.76, 3.14, 8.49], [5.6, 1.0, 3.96], [9.23, 6.71, 5.83], [10.25, 7.29, 3.27], [0.97, 0.25, 0.89], [6.64, 0.89, 10.49], [2.83, 5.67, 6.86], [0.25, 0.77, 4.87], [3.82, 4.51, 8.91], [4.73, 2.89, 10.96], [1.0, 8.8, 1.41], [6.72, 7.39, 5.84], [5.36, 5.35, 6.89], [2.14, 6.75, 9.29], [8.98, 1.39, 4.98], [6.04, 3.05, 4.95], [6.52, 7.86, 10.94], [5.51, 9.18, 1.89], [3.1, 5.81, 0.32], [4.03, 0.87, 9.47], [9.63, 4.91, 3.78], [1.37, 7.8, 7.07], [7.83, 7.91, 2.14], [6.69, 6.9, 8.48], [7.95, 4.0, 1.18], [5.79, 5.37, 10.43], [1.59, 10.61, 3.18], [1.23, 3.3, 6.18], [0.29, 10.12, 7.41], [3.79, 3.17, 6.59], [9.91, 4.19, 6.25], [10.53, 9.55, 10.92], [8.32, 8.94, 7.1], [8.4, 2.9, 9.12], [4.57, 7.94, 7.13], [6.75, 2.63, 2.69], [7.46, 0.31, 6.99], [0.47, 5.42, 7.77], [6.09, 4.9, 2.33], [4.8, 10.5, 6.06], [9.51, 0.77, 10.85], [7.56, 4.78, 5.28], [8.3, 5.96, 10.45], [4.17, 10.11, 3.59], [8.55, 8.87, 4.46], [9.95, 3.94, 10.52], [5.92, 9.79, 8.25], [9.9, 9.48, 2.12], [10.05, 5.64, 1.32], [3.37, 10.03, 1.35]], "Si": [[8.44, 1.5, 6.55], [1.71, 6.41, 7.74], [9.12, 5.19, 5.28], [5.37, 1.72, 9.95], [2.51, 2.24, 6.24], [6.87, 8.76, 1.14], [1.67, 9.37, 7.06], [8.04, 0.02, 10.64], [9.03, 4.9, 0.35], [2.61, 0.36, 8.8], [4.41, 0.18, 4.69], [5.83, 6.9, 7.09], [4.55, 9.56, 7.38], [6.84, 6.55, 10.07], [0.34, 0.62, 7.84], [11.0, 0.02, 10.77], [1.79, 10.19, 1.68], [3.96, 4.62, 7.28], [0.1, 3.97, 7.15], [10.63, 5.77, 2.83], [5.07, 4.07, 9.86], [7.48, 10.07, 7.88], [9.12, 8.39, 3.02], [1.66, 0.02, 4.65], [8.23, 7.99, 5.79]]}}, "density": {"method": "The volume that VASP's r²SCAN+rVV10 gave after the learned potential's quench.", "known_error": "It was 4% from the measured density (root mean square) in 45 oxide glasses and dense films.", "g_per_cm3": 2.18}, "thermal_conductivity": {"method": "Calculated by the harmonic theory of Allen and Feldman, in r²SCAN+rVV10 without spin, by our plane-wave PAW DFT code. That relaxed the cell's atoms again at its volume, to 0.003 eV/Å, and found its force constants by perturbation theory, at 500 eV and Γ. They were interpolated to 4×4×4 wavevectors, with the long-ranged forces of the Born charges. A mode's diffusivity sums its couplings to the others by the heat flux, and we gave that sum's delta function a Gaussian's standard deviation of 1.7 meV, which is four spacings of the lower half of the modes. The modes have Bose–Einstein statistics, and the structure is frozen at every temperature. Anharmonicity, the long free paths of sound waves, any electrons' heat and a film's interfaces are left out.", "known_error": "It usually reads low, and it failed its check on films. For about 55 bulk oxide glasses at room temperature, it gave a median 0.8 of the measured value, and 0.65 to 1.1 for eight in ten. About a quarter of those were measured as diffusivities, which we multiplied by our own heat capacities. For 19 oxide and nitride films the median was 0.8 too, but that range was 0.5 to 1.6, and it predicted the changes between one laboratory's films no better than assuming none. In–Zn and In–Ga–Zn oxides read 0.45 to 0.75, and no oxide of Hf or Zr could be checked. Other temperatures are nearly unchecked, and the cold values can be much lower still, as Si₃N₄'s was at 100 K.", "cautions": ["Some of these results are doubtful; see the notes after them."], "at_300_k_w_per_m_k": 0.825, "along_x_y_and_z_at_300_k_w_per_m_k": [0.934, 0.798, 0.742], "by_temperature_w_per_m_k": {"100 K": 0.384, "150 K": 0.546, "200 K": 0.665, "250 K": 0.755, "300 K": 0.825, "400 K": 0.923, "500 K": 0.987, "600 K": 1.03}, "notes_on_the_results": {"cautions": ["In this cell, some interpolated modes away from Γ are imaginary, and are left out."]}}, "dielectric_response": {"method": "Perturbation theory in r²SCAN+rVV10 by our DFT code, on a shifted 2×2×2 mesh, with the ions' part from the harmonic modes at Γ. One soft mode can dominate that part in a cell.", "known_error": "These weren't themselves checked against measurements. In 356 oxide cells both constants were a median 2% above those of a method in VASP, whose static constant erred by about 25% against measured oxides. That one was 1.6 to 1.8 times too high for five of nine films with much La or Zr, and only 0.4 to 0.6 of the four highest measured constants, those of Nb₂O₅, SrTa₂O₆, LaLuO₃ and a bismuth borate.", "electronic_dielectric_constant": 2.33, "static_dielectric_constant": 4.21, "mean_born_charges_e": {"B": 2.13, "N": -1.93, "O": -1.63, "Si": 3.22}}, "notes_on_the_results": {"caution": ["In this cell, as last relaxed in r²SCAN+rVV10 by our DFT code, boron has only two neighbours within 2 Å at 3 of 11 sites. The learned potential's fast quench often leaves such atoms, which a real glass needn't have. In r²SCAN+rVV10, cells with them typically have a harmonic mode at 1,800 to 2,100 cm⁻¹, which cells without them lack."]}, "run_times": ["r²SCAN+rVV10 relaxation, perturbation theory with a field and Allen–Feldman sums in our DFT code (98 atoms): 372 s on 16 vCPUs (AMD EPYC)."]}